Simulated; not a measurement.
{"formula": "Cs2Li2NpSe4", "space_group": "C2/m", "property": "Bader charges", "method": {"name": "r²SCAN+rVV10, with Bader's analysis of the density", "program": "our DFT code", "known_error": "In our tests on over 100 crystals, our DFT code's and VASP's mean charges of an element differed by 0.01 e in the median, and by about 0.3 e at most, in perchlorates, where our DFT code's match a calculation with all the electrons."}, "notes": ["Sites are numbered by element in the order of the structure's list, and are given only where an element's atoms differ by 0.05 e or more.", "A Bader charge is not an oxidation state: in a salt it's usually smaller, and in an alloy it also counts how the atoms share the space.", "Our own script averages the atoms' charges, and gives any maximum of the density on a bond between two like atoms of a non-metal or metalloid to those atoms.", "The values leave out spin–orbit coupling.", "The remaining notes are on the crystal's structure and ground state.", "A partly filled 5f shell has several states in r²SCAN, and a calculation can end in one that is up to 0.1 eV per atom above the lowest, with another gap and another ranking of the magnetic orders.", "The ground state's moments on neptunium are the spins alone, without the orbital moments that spin–orbit coupling brings. The real moments on neptunium, and their order, may be quite different, or they may vanish.", "r²SCAN puts the filled 5f levels of neptunium too high and the empty ones too low, so the real gap may be much wider than r²SCAN's.", "With spin–orbit coupling a gap in r²SCAN+rVV10 is usually too narrow, so it needn't be nearer the real one than the gap without.", "r²SCAN+rVV10 can choose the wrong magnetic order, or give one to a crystal that really has none."], "values": {"mean_charges_e": {"Cs": 0.78, "Li": 0.87, "Np": 1.92, "Se": -1.3}, "charges_of_unlike_sites_e": {"Se1": -1.38, "Se2": -1.23}, "mean_basin_volumes_Å3": {"Cs": 37.6, "Li": 3.7, "Np": 20.6, "Se": 39.2}}, "structure": {"cell": {"a": 15.595, "b": 4.297, "c": 8.198, "beta": 108.74}, "sites": [["Cs", "4i", 0.1391, 0, 0.5624], ["Li", "4i", 0.3191, 0, 0.0147], ["Np", "2a", 0, 0, 0], ["Se", "4i", 0.1896, 0, 0.1528], ["Se", "4i", 0.4826, 0, 0.2206]], "relaxed_in": "r²SCAN+rVV10", "starting_structure": "a calculated one from the Alexandria database"}, "ground_state": {"method": "r²SCAN+rVV10", "program": "our DFT code", "energy_above_hull_meV_per_atom": 0, "magnetic_order": "antiferromagnetic"}, "run_times": {"this_property": ["Our DFT code, r²SCAN+rVV10 single point with Bader charges (18 atoms, 80 k-points, spin-polarised): 6.8 min on 16 vCPUs (Intel Xeon)."]}}